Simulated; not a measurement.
{"formula": "Tl2PbMo2O8", "space_group": "R-3m", "property": "electric field gradients and quadrupole couplings", "method": {"name": "r²SCAN", "program": "dft", "known_error": "In our tests on 74 crystals, 83 quadrupole couplings of various elements lay typically 10% from the measured ones, and within 25% four times in five, though small ones can be far off."}, "notes": ["The gradients are for atoms at rest. Vzz is the tensor's principal value of largest size. A coupling is the size of eQVzz/h, for the isotope's tabulated quadrupole moment Q (Stone, IAEA, INDC(NDS)-0833, 2021). A site's number counts its element's sites in the structure's order.", "Spin–orbit coupling is left out, which can move the gradients at and beside Tl and Pb. In our tests it moved some heavy elements' by next to nothing, and Bi's in Bi₂Se₃ by over half.", "We haven't compared a gradient at Tl and Pb with measurement, so the known error doesn't cover it.", "The remaining notes are on the crystal's structure and ground state.", "In a wide-gap oxide of Ti, V, Nb, Ta, Mo or W, the gap in r²SCAN is typically 0 to 15% below the measured edge of absorption, by our tests.", "With spin–orbit coupling a gap in r²SCAN is usually too narrow, so it needn't be nearer the real one than the gap without."], "values": {"sites": {"Tl": {"Vzz_1e21_V_per_m2": -13.0, "asymmetry": 0.0}, "Pb": {"Vzz_1e21_V_per_m2": -18.2, "asymmetry": 0.0}, "Mo": {"Vzz_1e21_V_per_m2": 3.83, "asymmetry": 0.0, "isotope": "95Mo", "quadrupole_coupling_size_MHz": 2.04, "highest_NQR_line_MHz": 0.611}, "O1": {"Vzz_1e21_V_per_m2": 1.27, "asymmetry": 0.0, "Vzz_axis": "along c (towards a neighbouring Mo)", "isotope": "17O", "quadrupole_coupling_size_MHz": 0.787, "highest_NQR_line_MHz": 0.236}, "O2": {"Vzz_1e21_V_per_m2": -1.37, "asymmetry": 0.6, "Vzz_axis": "at right angles to c", "isotope": "17O", "quadrupole_coupling_size_MHz": 0.849, "highest_NQR_line_MHz": 0.24}}}, "structure": {"cell": {"a": 6.05, "c": 21.601}, "sites": [["Tl", "6c", 0, 0, 0.1922], ["Pb", "3a", 0, 0, 0], ["Mo", "6c", 0, 0, 0.3948], ["O", "6c", 0, 0, 0.314], ["O", "18h", 0.1612, 0.8388, 0.5794]], "relaxed_in": "r²SCAN", "starting_structure": "a calculated one from the Materials Cloud three-dimensional crystals database, as copied in the data set Massive Atomic Diversity"}, "ground_state": {"method": "r²SCAN", "program": "dft", "energy_above_hull_meV_per_atom": 25, "magnetic_order": "none"}, "notes_on_the_results": {"notes": ["By Löwdin's projections, O1's p orbital along the axis of Vzz holds 1.52 electrons, and the two across it 1.63 each on average; O2's p orbital along the axis of Vzz holds 1.65 electrons, and the two across it 1.59 each on average. These counts move charge from anions to cations, so they compare only between sites with like neighbours, and to about 0.03 electron. In our tests an imbalance of under 0.2 electron followed the gradient poorly."]}, "run_times": {"this_property": ["r²SCAN single point with electric field gradients (13 atoms, 196 k-points): 12 s on 4 vCPUs (AMD EPYC).", "r²SCAN single point (13 atoms, 196 k-points): 13 s on 4 vCPUs (AMD EPYC).", "Together these used 1.7 vCPU-minutes."]}}